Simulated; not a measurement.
{"formula": "Li2ReCl6", "space_group": "Pnnm", "property": "band gap", "method": {"name": "HSE06, without phonons or spin–orbit coupling", "program": "dft", "known_error": "In our one test on a magnet of a 4d or 5d metal HSE06's gap was about 2 eV wider than the measured one, and in 44 magnetic insulators of 3d metals it missed by 0.7 eV on average."}, "notes": ["Whether the gap is direct is judged in the zone of the magnetic cell, which is twice as large as the crystal's primitive cell and folds its bands.", "Excitations within a partly filled d shell can absorb light far below this gap.", "Spin–orbit coupling, which is left out, may change this gap.", "The remaining notes are on the crystal's structure and ground state.", "The magnetic orders were compared without spin–orbit coupling, which is strong on Re, and can change which is lowest.", "r²SCAN can choose the wrong magnetic order, or give one to a crystal that really has none."], "structure": {"cell": {"a": 5.923, "b": 6.261, "c": 10.597}, "sites": [["Li", "4e", 0, 0, 0.1772], ["Re", "2c", 0, 0.5, 0], ["Cl", "4g", 0.2278, 0.1906, 0], ["Cl", "8h", 0.2263, 0.6625, 0.1578]], "relaxed_in": "r²SCAN", "starting_structure": "a calculated one from the Alexandria database"}, "values": {"band_gap_eV": 3.02, "gap_type": "indirect", "least_direct_gap_eV": 3.05, "band_gap_with_spin_orbit_eV": null}, "ground_state": {"method": "r²SCAN", "program": "dft", "energy_above_hull_meV_per_atom": 0, "band_gap_eV": 1.93, "band_gap_with_spin_orbit_eV": 1.75, "magnetic_order": "antiferromagnetic"}, "notes_on_the_results": {"notes": ["HSE06 with spin–orbit coupling isn't set up here for magnets. The change that the coupling makes in r²SCAN would leave a gap of 2.84 eV, but what it does to this partly filled shell there needn't hold in HSE06."]}, "run_times": {"this_property": ["HSE06 single point with band energies (36 atoms, 8 k-points, bands at 6 k-points, spin-polarised): 99 s on 32 vCPUs (Intel Xeon)."]}}